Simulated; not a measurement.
{"step": "CH3CHCH2* → CH3CCH2* + H*", "face": "NiAl(100)", "about": "Part of a network of reactions for the thermal atomic layer deposition of NiAl on itself. The slab was cut from the crystal at rev-vdW-DF2's lattice (a = 2.881 Å), and is 8.6 Å thick, with its lowest 57% of atoms held and Al outermost. In rev-vdW-DF2 its surface energy is 26% above that of the lowest face that was tried, (110), at chemical potentials midway between those of the film's equilibria with its two neighbouring solids. In rev-vdW-DF2's tests of this slab with Cl, CO and an adatom, a finer k-mesh than the energies' moved an energy of adsorption by up to 0.02 eV (1.4%), a wider cell (where the site was the same) by 0.007 eV (0.4%), and more held layers by 0.03 eV (1.9%), where the percentages are of those energies' mean size.", "method": "Plane-wave PAW DFT in our DFT code. rev-vdW-DF2 made the structures and vibrations, from starts that learned potentials proposed, and r²SCAN+rVV10, optB88-vdW and RPBE are single points on those structures. optB88-vdW is close kin to rev-vdW-DF2, so their agreement shows little, and RPBE has no dispersion, so it binds large fragments too weakly. A star marks what is adsorbed. Each fragment is alone in its cell on a clean face, where a film that grows is crowded and rough. Energies are electronic, with no zero-point energy unless they say so. The slab is Al48Ni36, with its lowest 48 atoms held, in a cell of 1.00 nm² by 25 Å, with a dipole correction. Its k-mesh is 2×2 shifted for structures and 3×3 shifted for energies, which are extrapolated from a Gaussian smearing of 0.2 eV. Each energy had a search for lower electronic states. rev-vdW-DF2's also tested for a magnet, and the other methods have spin only where it found one. Wavenumbers are with the slab held still, so by the reduced mass the stretch of a bond to one of its atoms is too low, by up to about half where that atom is much the lighter. Reactants and products are each at their lowest found, and apart, from runs that aren't among those timed here. Free molecules and solids were relaxed in rev-vdW-DF2 too, in cells and meshes of their own, and each method has one cutoff for them and the slab. Atoms count as bonded within 1.22 times the sum of their covalent radii plus 0.1 Å, and hollows of different stacking aren't told apart.", "search": "The learned potential PET-MAD began 18 scans and 40 guesses with the bonds half made, and refined the lowest, which it also tried at 24 other places. Another learned potential climbed from 32 copies of the lowest tops. DFT tried 2 of the lowest paths, and a lower one may exist. Moves between sites and conformers are taken to be faster than the step. One calculator jumped between all these structures, which is the likely cause of any warning on its trajectory's energy.", "known_errors": ["Against 15 barriers of small molecules on Ru, Rh, Ir and NiAl, derived from measurements (three are those of functionals that match molecular beams, one of them RPBE), the mean absolute error was 0.41 eV (46% of the mean size) in rev-vdW-DF2, 0.50 (55%) in r²SCAN+rVV10, 0.35 (39%) in optB88-vdW and 0.16 (18%) in RPBE. On average rev-vdW-DF2 put the 7 from the gas 0.56 eV (77%) too low, the 5 splittings on the surface 0.29 eV (31%) too low and the 3 recombinations 0.28 eV (22%) too high. In rev-vdW-DF2, 29 differences between them of over 0.2 eV (0.87 on average) were 58% off, and 86% had the right sign. So rev-vdW-DF2 missed our pass mark (0.2 eV and 25%, with differences under 50% off and 85% right in sign). RPBE met it. Trends between faces are barely tested. No measured case had a halogen, a precursor or a large ligand, or was on Mo or a silicide.", "A random 162 steps were searched again on PET-MAD alone, about three times as hard and from another seed. In rev-vdW-DF2 its top was over 0.1 eV lower (about 14% of a typical barrier) in 24, and that much higher in 11. Only 10 of the lower ones were converged saddles that lead to the products, and those were at most 0.5 eV lower.", "As a test of the program alone, VASP made r²SCAN+rVV10 single points on the same structures for 1099 steps of smaller fragments without spin. Its barriers differed from our DFT code's by a mean 0.004 eV (0.6% of their mean size), and by at most 0.03."], "outcome": "The top is a saddle that was converged on DFT's forces, with a negative curvature along its mode. DFT relaxations from its two sides gave the structures before and after it. Those could stop at 0.05 eV/Å, so either may be a shelf and no true minimum.", "top_above_the_reactants_eV": {"rev-vdW-DF2": 1.14, "r²SCAN+rVV10": 1.15, "optB88-vdW": 1.15, "RPBE": 1.24, "range": "0.10 eV, 9% of their mean size (0.01 eV without RPBE)"}, "top_above_the_free_molecule_eV": {"rev-vdW-DF2": -0.57, "r²SCAN+rVV10": -0.65, "optB88-vdW": -0.62, "RPBE": 0.25, "range": "0.90 eV, 172% of their mean size (0.08 eV without RPBE)", "signs": "differ, but only by RPBE's"}, "reaction_energy_eV": {"rev-vdW-DF2": 0.13, "r²SCAN+rVV10": 0.08, "optB88-vdW": 0.11, "RPBE": 0.25, "range": "0.17 eV, 119% of their mean size (0.05 eV without RPBE)", "signs": "agree"}, "rates": {"about": "By transition-state theory, at kT/h over the highest in free energy of the top and the two sides, with no tunnelling, diffusion or count of equivalent paths. Where two fragments meet, a constant is per site, and is to be multiplied by both coverages. The adsorbate's atoms vibrate harmonically on a rigid slab, with imaginary modes and those under 50 cm⁻¹ raised to that, which understates the entropy of what is loosely bound.", "°C": [200, 300, 400], "forward": {"rev-vdW-DF2_zero_point_change_to_the_top_eV": -0.2, "rev-vdW-DF2_prefactor_over_the_top_at_300_°C_per_s": "6.9e+12", "log10_rate_constant_per_s": {"rev-vdW-DF2": [2.7, 4.6, 5.9], "r²SCAN+rVV10": [2.5, 4.4, 5.7], "optB88-vdW": [2.6, 4.5, 5.8], "RPBE": [1.6, 3.6, 5.1], "range": [1.1, 1.0, 0.8], "range_without_RPBE": [0.2, 0.2, 0.2]}}, "backward": {"rev-vdW-DF2_zero_point_change_to_the_top_eV": -0.01, "rev-vdW-DF2_prefactor_over_the_top_at_300_°C_per_s": "9.4e+12", "log10_rate_constant_per_s": {"rev-vdW-DF2": [2.3, 4.2, 5.6], "r²SCAN+rVV10": [1.6, 3.6, 5.1], "optB88-vdW": [2.1, 4.0, 5.4], "RPBE": [2.4, 4.3, 5.6], "range": [0.8, 0.7, 0.5], "range_without_RPBE": [0.7, 0.6, 0.5]}}, "from_the_gas": {"about": "Of an ideal gas that is trapped at every collision, and then either leaves or takes this step, on 15 sites a nm².", "collisions_per_site_and_s_at_10_Pa": [12000.0, 11000.0, 10000.0], "log10_chance_per_collision": {"rev-vdW-DF2": [0.0, 0.0, 0.0], "r²SCAN+rVV10": [0.0, 0.0, 0.0], "optB88-vdW": [0.0, 0.0, 0.0], "RPBE": [-5.6, -5.4, -5.1], "range": [5.6, 5.4, 5.1], "range_without_RPBE": [0.0, 0.0, 0.0]}}}, "in_rev-vdW-DF2": {"apart": {"CH3CHCH2*": "C to 1 Al (×2)", "CH3CCH2*": "C to 2 Al (×2)", "H*": "H to 1 Al"}, "along_the_path": {"before": {"eV_against_the_top_on_the_structures_mesh": -1.14, "parting_C4–H5_Å": 1.11, "bonded": "C to 1 Al (×2)"}, "top": {"eV_against_the_top_on_the_structures_mesh": 0.0, "parting_C4–H5_Å": 1.96, "bonded": "C to 1 Al (×2); H to 1 Al"}, "after": {"eV_against_the_top_on_the_structures_mesh": -0.3, "parting_C4–H5_Å": 3.22, "bonded": "C to 1 Al (×2); H to 1 Al"}}, "at_the_top": {"bonds_to_the_slab_Å": {"C1–Al(s)": [2.1], "C4–Al(s)": [2.01], "H5–Al(s)": [1.66]}, "own_bonds_Å": {"C1–H2": 1.1, "C1–H3": 1.12, "C1–C4": 1.45, "C4–C6": 1.49, "C6–H7": 1.11, "C6–H8": 1.1, "C6–H9": 1.1}, "bader_charge_e": -1.66, "bader_charges_e": {"C1": -0.58, "H2": 0.01, "H3": 0.03, "C4": -0.57, "H5": -0.6, "C6": 0.03, "H7": 0.02, "H8": 0.01, "H9": 0.0}, "work_function_eV": {"clean": 4.22, "with_it": 3.95}, "largest_move_of_a_slab_atom_Å": 0.18, "wavenumbers_cm-1": "608i 105 141 161 236 250 324 380 472 525 564 829 890 968 996 1133 1190 1331 1346 1402 1423 1549 2765 2889 2945 2954 2992", "structure_Å": "C1 0.00 0.00 2.04; H2 -0.61 -0.23 2.93; H3 0.84 -0.73 1.98; C4 0.56 1.33 1.93; H5 -0.98 2.48 1.56; C6 0.77 2.15 3.17; H7 1.70 1.78 3.64; H8 -0.04 2.02 3.91; H9 0.91 3.22 2.96; Al(s) -0.48 -0.67 0.11; Al(s) 1.24 1.65 0.07; Al(s) -1.20 3.14 0.05"}}, "notes": ["No barrier was sought between the gas and its adsorbed state."], "run_times": ["a search for a fragment's poses with the learned potential PET-MAD (93 atoms): 333 s on 16 vCPUs (AMD EPYC).", "a search for a step's saddles with the learned potential PET-MAD (93 atoms): 429 s on 16 vCPUs (AMD EPYC).", "rev-vdW-DF2 search for a saddle and its ends in our DFT code, with the learned potential PET-MAD choosing the steps (93 atoms): 864 s on 16 vCPUs (AMD EPYC).", "rev-vdW-DF2 relaxation of a slab in our DFT code (84 atoms): 53 s on 16 vCPUs (Intel Xeon).", "rev-vdW-DF2 single point on a slab in our DFT code, with a search for lower electronic states, 3 runs (84 to 93 atoms): 25 to 516 s each on 16 vCPUs (AMD EPYC, Intel Xeon).", "r²SCAN+rVV10 single point on a slab in our DFT code, with a search for lower electronic states, 2 runs (84 to 93 atoms): 118 to 214 s each on 16 vCPUs (AMD EPYC, Intel Xeon).", "optB88-vdW single point on a slab in our DFT code, with a search for lower electronic states, 2 runs (84 to 93 atoms): 37 to 84 s each on 16 vCPUs (AMD EPYC, Intel Xeon).", "RPBE single point on a slab in our DFT code, with a search for lower electronic states, 2 runs (84 to 93 atoms): 58 to 60 s each on 16 vCPUs (Intel Xeon).", "searches for saddles and their ends with a learned potential, and not DFT (93 atoms): 11 s on one shared H100.", "rev-vdW-DF2 force constants of an adsorbate by finite differences in our DFT code, 2 runs (93 atoms): 330 to 1,442 s each on 16 vCPUs (Intel Xeon)."]}